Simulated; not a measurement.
{"formula": "RuO2F2", "space_group": "P4_12_12", "property": "orbital make-up of the electronic states", "method": {"name": "r²SCAN, with Löwdin's projections of the states", "program": "our DFT code", "known_error": "In our tests on 61 crystals, our DFT code and VASP agreed within 0.05 eV on a centre and 1 point on a share nine times in ten, but another choice of orbitals often changes a share by 10 to 60% of itself, and typically moves a centre by 0.1 eV, or by 0.3 for an early metal's d and 0.7 for a metal's p."}, "notes": ["Our DFT code projects the states on free atoms' orbitals, made orthogonal by Löwdin's method, and our own script averages over energy, so counts and shares are approximate.", "A shell's centre is the mean energy of the middle 80% of its filled states, over all its element's atoms, and its marks are the means around their 10% and 90% points. Its count includes its share of the bonds, so a formally empty shell has one too.", "What a shell has below the lowest energy that is counted, as in the 2s bands of N, O and F, is left out, so its count can be short.", "Energies are from the Fermi level, and states are counted down to −12 eV. A shell may have gaps between its marks, so its centre is a mean and needn't be a level. Weight in a distant band can pull a mark far out, and the centre too.", "Densities of states are of both spins, and are converged to about 5%, except beside narrow peaks and in dips. Those at the Fermi level are averaged over about 0.1 eV, so beside a steep edge they take in its tail.", "The rest of the states lies in shells that aren't named, such as most elements' outer s, or in no orbital, as between the atoms. Most metals' empty p shells aren't projected on, so their neighbours' counts and shares take in part of that weight."], "structure": {"cell": {"a": 5.141, "c": 8.988}, "sites": [["Ru", "4a", 0.1456, 0.1456, 0], ["O", "8b", 0.0534, 0.6922, 0.3587], ["F", "8b", 0.0808, 0.8332, 0.8995]], "relaxed_in": "r²SCAN", "starting_structure": "a calculated one from the Open Quantum Materials Database"}, "values": {"filled_shells": {"Ru 4d": {"electrons_per_atom": 5.4, "centre_eV": -5.13, "lower_mark_eV": -7.9, "upper_mark_eV": -0.6}, "O 2p": {"electrons_per_atom": 4.6, "centre_eV": -4.08, "lower_mark_eV": -7.5, "upper_mark_eV": -1.5}, "F 2p": {"electrons_per_atom": 5.4, "centre_eV": -3.06, "lower_mark_eV": -5.5, "upper_mark_eV": -1.6}}, "states_at_the_fermi_level_per_eV_per_atom": 0.35, "mean_states_per_eV_per_atom_in_ranges_from_the_fermi_level": {"−1.5 to 0 eV": 0.27, "−0.3 to 0 eV": 0.5, "0 to 0.3 eV": 0.28, "0 to 1.5 eV": 0.52}, "shares_at_the_fermi_level_percent": {"Ru 4d": 47, "O 2p": 30, "F 2p": 21, "the rest": 2}, "states_at_the_fermi_level_per_eV_per_atom_of_its_element": {"Ru 4d": 0.82, "O 2p": 0.26, "F 2p": 0.19}}, "ground_state": {"method": "r²SCAN", "program": "our DFT code", "energy_above_hull_meV_per_atom": 99, "magnetic_order": "none"}, "notes_on_the_results": {"notes": ["Within 1.5 eV of the Fermi level the density of states, per eV and atom and averaged over about 0.1 eV, is highest (0.81) at +1.40 eV. Within 1.5 eV of the Fermi level it is lowest (0.010) at −1.30 eV."]}, "run_times": {"this_property": ["Our DFT code, r²SCAN single point with density of states (20 atoms, 196 k-points, 1,352-point k-mesh for the density of states): 44 s on 16 vCPUs (AMD EPYC)."]}}